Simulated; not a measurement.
{"title": "the first reaction of H₂O₂ near the Si–Si dimer bond of (*Si)₂(*SiH)Si(OH), on Si(100)-(2×1), with one H on each dimer atom", "sort": "an etchant's first reaction at a bond", "process": "chemical etching, by neutral molecules or atoms in a vacuum, with no ions, light or solvent", "equation": "the surface + H₂O₂(g) → H₂O (near the surface, with no covalent bond to it) + O (on the site's own Si49 and its neighbour Si52), with the surface's Si49–Si52 (the named bond) parted", "notation": "A star marks an atom that is bound to the rest of the solid, a dot a dangling bond, and (g) one molecule or atom in the gas.", "surface": "Si(100)-(2×1), with one H on each dimer atom. On the reacting Si atom, OH took the place of H.", "molecules": ["H₂O₂, hydrogen peroxide"], "method": {"slab": "The slab was cut from the bulk crystal, with 7 atomic layers and an H-capped back. The lowest 2 layers and their H are held. For this record DFT relaxed all but the 32 held atoms of the slab's 81 (Si₅₆H₂₄O), in a periodic cell of 10.87 by 10.87 Å at 90° (1.18 nm²) that is 27.5 Å high.", "dft": "Plane-wave PAW DFT, with a cutoff of 540 eV (around which the plane waves fade out), a 2×2 mesh of k-points shifted from Γ by 0.5 and 0.5 of a step, Gaussian smearing of 0.01 eV and a dipole correction. Each gas is one molecule in a box, at the same cutoff. Structures were converged on r²SCAN+rVV10's own forces, to 0.03 eV/Å unless a doubt says otherwise, by our optimiser, in which a learned potential only chooses the next point. Each energy is then a single point with a search for lower electronic states, magnetic ones included. The values in HSE06-D3(BJ), rev-vdW-DF2, RPBE and ωB97M-V are such single points on r²SCAN+rVV10's structures, and not those methods' own minima or saddles. RPBE has no dispersion term, so can put a state that dispersion binds, as it does a large adsorbed molecule, far too high.", "search": "Paths were searched with the potential PET-MAD (PET-MAD-S 1.6, learned from r²SCAN without spin), with D3(BJ) added. From 3 choices of reacting atoms it relaxed 112 poses with the bonds half made, tried to climb from 17 of them to saddles, and drove the bonds from 10 other starts, and found 12 paths, repeats included. The choices were of these sorts: end on; side on. 6 of the lowest paths were then tried in DFT. The record gives one that runs downhill from the gas if there is one, and otherwise the lowest, preferring those without side reactions. Each saddle has a negative curvature in DFT, and was followed down on both sides. A lower path, or another reaction altogether, may exist. Any barrier between the gas and the path's start wasn't searched for in DFT. Beside those counts, a second search from 40 new starts, with another learned potential, offered DFT no further path. Paths that begin after some other reaction were refused. DFT also relaxed an adsorbed form that an earlier search had met on this surface, for this step or another. That gave the adsorbed complex.", "clusters": "A value “on a cluster” is the slab's in ωB97M-V, plus the named method's less ωB97M-V's on H16O3Si9, which is cut from each structure around the reacting atoms, with H on its 12 cut bonds. A gas is its own cluster. Those runs are the DFT code's, all-electron and scalar-relativistic, with the functionals in x2c-TZVPPall with added diffuse functions, and with no counterpoise correction. CCSD(T) is on restricted Hartree–Fock orbitals, with a frozen core and frozen natural orbitals, in x2c-TZVPPall, and MP2 adds the step to x2c-QZVPPall with diffuse functions, without extrapolating. Whatever the cluster leaves out, such as most of a molecule's binding by dispersion, stays the hybrid's. As a test of the cut, the change from r²SCAN+rVV10 to ωB97M-V in the barrier differs by 0.02 eV between cluster and slab, or 3% of that value.", "zero_point_terms": "They are harmonic, from the vibrations of 11 atoms at and around the reacting bonds, with all the others held.", "warnings": "The optimiser's points go through the program's interface for dynamics, which can warn of a trajectory's energy whenever the search jumps to an unrelated structure. A real change of electronic state at a given structure shows against its single point, and is then listed as a doubt."}, "known_errors": ["Where 17 saddles from the same search were set against experiments, mostly for small molecules on silicon and metals, r²SCAN+rVV10's energy from the gas was off by 0.38 eV on average (70% of their mean size), and too low in 16. Against seven measured activation energies of eliminations from silanes, halodisilanes and germanes in the gas, r²SCAN+rVV10 with zero-point terms was off by 0.18 eV on average (8%), and missed our mark on the changes between like reactions (0.28 eV off, or about 100% of their mean size). On those molecules ωB97M-V (7%) and CCSD(T) (5%) met our marks. The highest step of one atom's removal didn't predict the measured activation energies of eight whole etches of Si and SiO₂, and missed our mark. Three of those, all by halogens or their atoms, had a stage for which no path to a stable product was found, and the other five were off by 0.8 eV on average (about 80%).", "In a random 44 steps with a whole barrier, a harder search from another seed moved that by a mean 0.04 eV (3%), and lowered no highest saddle by over 0.05 eV, but in two it found only a barrier 0.3 or 0.5 eV (5 or 48%) higher. Of eight with a partial or stray path, it lowered one by 1.05 eV (75% of those barriers' mean). Of 11 with no barrier, it gave a saddle in one. ", "Energies are electronic ones, extrapolated to no smearing, with no zero-point, thermal or entropy terms and no spin–orbit coupling. They hold for this slab and coverage, and the slab's size wasn't varied for this case.", "Only this bond was searched, so the etchant may react more easily at another. "], "doubts": ["This is the flat monohydride, whereas a wafer that was last cleaned in HF is rougher and richer in H.", "Some of these results are doubtful; see the notes after them."], "reacting_bonds": {"mechanism_searched": "A search for the cleavage of just this bond found no path from the whole etchant and surface. So this one asked only for one O–O bond's parting beside it, and the equation tells what followed.", "how_the_search_began": "end on", "bonds_to_break": ["O82–O83"], "pairs_that_the_search_drew_together": ["Si49–O82"]}, "outcome": "One saddle was found on the path.", "values": [{"quantity": "barrier", "definition": "The energy of the saddle less that of the adsorbed complex. The path itself starts 0.08 eV above the latter, and no barrier between those two was calculated.", "eV": {"r²SCAN+rVV10": 0.7, "CCSD(T) on a cluster": 1.05, "HSE06-D3(BJ)": 1.06, "rev-vdW-DF2": 0.59, "RPBE": 0.72, "ωB97M-V": 1.23}, "agreement": "The slab's 4 methods with dispersion span 0.64 eV, or 91% of r²SCAN+rVV10's value.", "zero_point_term_to_add_eV": {"r²SCAN+rVV10": -0.04}}, {"quantity": "saddle's energy from the gas", "definition": "The energy of the saddle less that of the reactants apart. It's negative where the saddle lies below the gas's level.", "eV": {"r²SCAN+rVV10": 0.19, "CCSD(T) on a cluster": 0.58, "HSE06-D3(BJ)": 0.61, "rev-vdW-DF2": 0.13, "RPBE": 0.69, "ωB97M-V": 0.77}, "agreement": "The slab's 4 methods with dispersion agree on the sign, and span 0.64 eV, or 337% of r²SCAN+rVV10's value. RPBE, without dispersion, has the same sign as r²SCAN+rVV10.", "zero_point_term_to_add_eV": {"r²SCAN+rVV10": 0.02}}, {"quantity": "reverse barrier", "definition": "The energy of the saddle less that of the path's end.", "eV": {"r²SCAN+rVV10": 5.99, "CCSD(T) on a cluster": 6.5, "HSE06-D3(BJ)": 6.22, "rev-vdW-DF2": 5.56, "RPBE": 5.49, "ωB97M-V": 6.67}, "agreement": "The slab's 4 methods with dispersion span 1.11 eV, or 19% of r²SCAN+rVV10's value.", "zero_point_term_to_add_eV": {"r²SCAN+rVV10": -0.04}}, {"quantity": "adsorption energy", "definition": "The energy of the adsorbed complex less that of the reactants apart. It's negative where the gas binds, before it reacts. Only places near the reacting sites were searched.", "eV": {"r²SCAN+rVV10": -0.5, "CCSD(T) on a cluster": -0.46, "HSE06-D3(BJ)": -0.45, "rev-vdW-DF2": -0.46, "RPBE": -0.03, "ωB97M-V": -0.46}, "agreement": "The slab's 4 methods with dispersion agree on the sign, and span 0.05 eV, or 10% of r²SCAN+rVV10's value.", "zero_point_term_to_add_eV": {"r²SCAN+rVV10": 0.06}}, {"quantity": "reaction energy", "definition": "The energy of the path's end less that of the reactants apart. It's negative where the step releases energy. The product is the minimum in which this path ends, and may not be the lowest.", "eV": {"r²SCAN+rVV10": -5.8, "CCSD(T) on a cluster": -5.92, "HSE06-D3(BJ)": -5.61, "rev-vdW-DF2": -5.44, "RPBE": -4.79, "ωB97M-V": -5.9}, "agreement": "The slab's 4 methods with dispersion agree on the sign, and span 0.46 eV, or 8% of r²SCAN+rVV10's value. RPBE, without dispersion, has the same sign as r²SCAN+rVV10.", "zero_point_term_to_add_eV": {"r²SCAN+rVV10": 0.06}}], "rate_constants": {"about": "log₁₀ of rates in s⁻¹ over one saddle at one site, by harmonic transition-state theory. Each takes its method's energies, and r²SCAN+rVV10's quantum vibrations of the atoms that the zero-point terms cover, with those under 50 cm⁻¹ raised to that. The spread is that of the methods with dispersion. It isn't the whole error, since tunnelling, other paths, anharmonic motion and the other atoms' entropy are left out. None is given where a barrier is too low for the theory, or from a molecule that the method binds by under 3kT. They haven't been checked against measurements, and aren't rates of growth or etching.", "tables": [{"of": "From the gas over the saddle. It's for a free site and an ideal gas at 1 Torr, and holds while adsorbed molecules mostly desorb again. None is given where they would mostly fill the site.", "rates": [{"celsius": 25, "log10_per_second": {"r²SCAN+rVV10": -2.3, "CCSD(T) on a cluster": -8.9, "HSE06-D3(BJ)": -9.3, "rev-vdW-DF2": -1.1, "RPBE": -10.8, "ωB97M-V": -12.1}, "spread_in_decades": 11.0}, {"celsius": 250, "log10_per_second": {"r²SCAN+rVV10": -0.7, "CCSD(T) on a cluster": -4.4, "HSE06-D3(BJ)": -4.7, "rev-vdW-DF2": 0.0, "RPBE": -5.5, "ωB97M-V": -6.2}, "spread_in_decades": 6.2}, {"celsius": 600, "log10_per_second": {"r²SCAN+rVV10": 0.4, "CCSD(T) on a cluster": -1.9, "HSE06-D3(BJ)": -2.0, "rev-vdW-DF2": 0.8, "RPBE": -2.5, "ωB97M-V": -2.9}, "spread_in_decades": 3.7}]}, {"of": "From the adsorbed complex over the saddle. The molecule can desorb instead, so this doesn't rank gases by how readily they react.", "rates": [{"celsius": 25, "log10_per_second": {"r²SCAN+rVV10": 1.0, "CCSD(T) on a cluster": -4.9, "HSE06-D3(BJ)": -5.2, "rev-vdW-DF2": 2.8, "RPBE": null, "ωB97M-V": -8.1}, "spread_in_decades": 10.9}, {"celsius": 250, "log10_per_second": {"r²SCAN+rVV10": 5.8, "CCSD(T) on a cluster": 2.4, "HSE06-D3(BJ)": 2.2, "rev-vdW-DF2": 6.8, "RPBE": null, "ωB97M-V": 0.6}, "spread_in_decades": 6.2}, {"celsius": 600, "log10_per_second": {"r²SCAN+rVV10": 8.4, "CCSD(T) on a cluster": 6.3, "HSE06-D3(BJ)": 6.2, "rev-vdW-DF2": 9.0, "RPBE": null, "ωB97M-V": 5.3}, "spread_in_decades": 3.7}]}, {"of": "Backwards from the path's end over the saddle.", "rates": [{"celsius": 25, "log10_per_second": {"r²SCAN+rVV10": -88.4, "CCSD(T) on a cluster": -97.1, "HSE06-D3(BJ)": -92.3, "rev-vdW-DF2": -81.3, "RPBE": -80.0, "ωB97M-V": -100.0}, "spread_in_decades": 18.7}, {"celsius": 250, "log10_per_second": {"r²SCAN+rVV10": -45.2, "CCSD(T) on a cluster": -50.2, "HSE06-D3(BJ)": -47.4, "rev-vdW-DF2": -41.1, "RPBE": -40.4, "ωB97M-V": -51.8}, "spread_in_decades": 10.7}, {"celsius": 600, "log10_per_second": {"r²SCAN+rVV10": -22.2, "CCSD(T) on a cluster": -25.2, "HSE06-D3(BJ)": -23.6, "rev-vdW-DF2": -19.8, "RPBE": -19.3, "ωB97M-V": -26.2}, "spread_in_decades": 6.4}]}]}, "states": {"about": "All of these are r²SCAN+rVV10's, unless a key names another method. An atom's number is its place in the cell, and a bonded neighbour is any atom within about 1.3 times the sum of the covalent radii, which at a saddle can be a mere contact. Energies count from the surface before the step, with any arriving gas far away. An imaginary wavenumber is from DFT's curvature along a direction that the optimiser's model gave, so its size is a lower limit. Stiff vibrations are the harmonic ones above 1300 cm⁻¹, of the atoms around the reacting bonds alone. Bader's charges are left out where their basins were doubtful, and on a slab with covalent bonds between like atoms, where their signs can mislead. Löwdin's are on another scale, and are too positive by the electrons that their orbitals miss, as their mean shows. A slab's gap and edges are those of the whole thin slab at its k-points, surface states and underside included, so they aren't the material's own. Those points omit Γ, so they can overstate even the slab's gap, and serve only to compare states. Where a molecule has no bound empty level, its LUMO is a state of its box. The dipole is the whole cell's, and is positive where its positive end is on top.", "in_order": [{"state": "the surface before the step", "is": "a minimum", "stiff_vibrations_per_cm": [2146, 3843], "bonded_neighbours_Å": {"Si49": "O80 1.66, Si41 2.35, Si48 2.36, Si52 2.42"}, "loewdin_charges_e": {"Si49": 0.63, "mean of all atoms": 0.04}, "gap_eV": {"r²SCAN+rVV10": 1.65, "HSE06-D3(BJ)": 2.09}, "band_edges_from_the_vacuum_eV": {"r²SCAN+rVV10": {"highest_filled": -5.12, "lowest_empty": -3.47}, "HSE06-D3(BJ)": {"highest_filled": -5.38, "lowest_empty": -3.29}}, "dipole_e_Å": 0.11}, {"state": "the arriving gas", "is": "a molecule of H₂O₂", "lengths_Å": {"O82–O83": 1.45}, "stiff_vibrations_per_cm": [1335, 1441, 3755, 3759], "bonded_neighbours_Å": {"O82": "H84 0.97, O83 1.45", "O83": "H85 0.97, O82 1.45"}, "loewdin_charges_e": {"O82": -0.36, "O83": -0.36, "mean of all atoms": 0.04}, "homo_lumo_gap_eV": {"r²SCAN+rVV10": 5.96, "HSE06-D3(BJ)": 7.36}}, {"state": "the adsorbed complex", "is": "a minimum off the path, the lowest that was found with the gas whole, which may lie at another site", "energy_eV": -0.5, "lengths_Å": {"O82–O83": 1.45, "O83–H81": 1.87, "H85–H79": 1.84}, "stiff_vibrations_per_cm": [1361, 1423, 2159, 3568, 3609, 3648], "bonded_neighbours_Å": {"H79": "Si56 1.50", "H81": "O80 0.97", "O82": "H84 0.97, O83 1.45", "O83": "H85 0.97, O82 1.45", "H85": "O83 0.97"}, "loewdin_charges_e": {"H79": -0.08, "H81": 0.41, "O82": -0.34, "O83": -0.34, "H85": 0.42, "mean of all atoms": 0.04}, "gap_eV": {"r²SCAN+rVV10": 1.64, "HSE06-D3(BJ)": 2.08}, "dipole_e_Å": -0.09}, {"state": "the path's start", "is": "a minimum", "energy_eV": -0.42, "lengths_Å": {"O82–O83": 1.45, "Si49–O82": 3.43}}, {"state": "the saddle", "is": "a saddle", "energy_eV": 0.19, "lengths_Å": {"O82–O83": 1.68, "Si49–O82": 1.92}, "imaginary_wavenumber_per_cm": 352, "stiff_vibrations_per_cm": [2105, 3639, 3708, 3830], "bonded_neighbours_Å": {"Si49": "O80 1.69, O82 1.92, Si41 2.37, Si48 2.42, Si52 2.62", "O82": "H84 0.97, Si49 1.92", "O83": "H85 0.97"}, "loewdin_charges_e": {"Si49": 0.78, "O82": -0.39, "O83": -0.45, "mean of all atoms": 0.04}, "gap_eV": {"r²SCAN+rVV10": 1.22, "HSE06-D3(BJ)": 1.79}, "dipole_e_Å": 0.0}, {"state": "the path's end", "is": "a minimum", "energy_eV": -5.8, "lengths_Å": {"O82–O83": 2.91, "Si49–O82": 1.66}, "stiff_vibrations_per_cm": [1657, 2170, 3741, 3836, 3854], "bonded_neighbours_Å": {"Si49": "O80 1.65, O82 1.66, Si41 2.35, Si48 2.35", "O82": "Si49 1.66, Si52 1.67", "O83": "H85 0.96, H84 0.97"}, "loewdin_charges_e": {"Si49": 1.08, "O82": -0.79, "O83": -0.72, "mean of all atoms": 0.04}, "gap_eV": {"r²SCAN+rVV10": 1.67, "HSE06-D3(BJ)": 2.11}, "dipole_e_Å": -0.04, "other_bonds_since_the_reactants": "Si52–O82 and O83–H84 formed, and Si49–Si52 and O82–H84 parted"}]}, "structures": {"about": "Positions in Å of the reacting groups and the atoms that hold them, with the vacuum along +z. The minima and saddles are r²SCAN+rVV10's. The slab is periodic in its plane, so two bonded atoms may be printed a cell apart.", "the path's start": "Si41 4.16 6.73 13.76; Si48 1.43 4.00 13.68; Si49 3.20 4.93 14.93; Si52 4.92 3.22 14.95; O80 2.66 5.37 16.46; O82 5.55 5.51 17.37; O83 4.60 6.16 18.25; H84 5.70 4.68 17.84; H85 3.78 5.99 17.74", "the saddle": "Si41 4.15 6.73 13.76; Si48 1.49 3.99 13.71; Si49 3.14 5.08 15.12; Si52 4.93 3.17 14.93; O80 2.07 5.64 16.29; O82 4.43 5.18 16.54; O83 4.29 6.28 17.80; H84 4.41 4.40 17.11; H85 3.34 6.41 17.67", "the path's end": "Si41 4.15 6.76 13.75; Si48 1.39 4.01 13.71; Si49 2.97 5.17 15.01; Si52 5.16 2.96 15.02; O80 2.32 5.95 16.31; O82 4.03 4.04 15.59; O83 5.31 5.68 17.63; H84 4.79 4.97 17.22; H85 4.65 6.35 17.81"}, "notes_on_the_results": {"doubts": ["By the path's end, Si49–Si52 and O82–H84 parted too. The search didn't ask for that, and the energies include it."]}, "run_times": ["relaxations with the learned potential PET-MAD and D3(BJ) (81 atoms): 64 s on 8 vCPUs (AMD EPYC).", "r²SCAN+rVV10 relaxation, with the learned potential PET-MAD choosing the steps, 16 runs (81 to 85 atoms): 33 to 183 s each on 16 vCPUs (AMD EPYC, AMD EPYC 9755, Intel Xeon, Intel Xeon 6975P-C).", "r²SCAN+rVV10 single point, with a search for lower electronic states, 19 runs (81 to 85 atoms): 48 to 214 s each on 16 vCPUs (AMD EPYC, AMD EPYC 9755, Intel Xeon, Intel Xeon 6975P-C).", "search for the step's paths with the learned potential PET-MAD and D3(BJ), 2 runs (85 atoms): 2,783 to 7,660 s each on 16 vCPUs (AMD EPYC).", "starts for a second search with the learned potential PET-MAD and D3(BJ), 2 runs (85 atoms): 209 to 323 s each on 8 vCPUs (AMD EPYC).", "searches for saddles and their ends with a learned potential, and not DFT, 2 runs (85 atoms): 133 to 148 s each on one shared H100.", "r²SCAN+rVV10 relaxation of a molecule in the DFT code, with the learned potential PET-MAD choosing the steps (4 atoms): 34 s on 8 vCPUs (Intel Xeon).", "r²SCAN+rVV10 single point of a molecule in the DFT code, with a search for lower electronic states (4 atoms): 22 s on 8 vCPUs (AMD EPYC).", "r²SCAN+rVV10 search for saddles and their ends in the DFT code, with the learned potential PET-MAD choosing the steps, 2 runs (85 atoms): 1,383 to 1,528 s each on 16 vCPUs (AMD EPYC, Intel Xeon).", "search for the lowest product with the learned potential PET-MAD and D3(BJ) (85 atoms): 332 s on 16 vCPUs (AMD EPYC).", "rev-vdW-DF2 single point of a molecule in the DFT code, with a search for lower electronic states (4 atoms): 14 s on 8 vCPUs (AMD EPYC).", "RPBE single point of a molecule in the DFT code, with a search for lower electronic states (4 atoms): 11 s on 8 vCPUs (AMD EPYC).", "HSE06-D3(BJ) single point of a molecule in the DFT code, with a search for lower electronic states (4 atoms): 21 s on 8 vCPUs (AMD EPYC).", "ωB97M-V single point of a molecule in the DFT code, with a search for lower electronic states (4 atoms): 61 s on 8 vCPUs (AMD EPYC).", "rev-vdW-DF2 single point, with a search for lower electronic states, 3 runs (81 to 85 atoms): 56 to 84 s each on 16 vCPUs (AMD EPYC, AMD EPYC 9755, Intel Xeon).", "RPBE single point, with a search for lower electronic states, 3 runs (81 to 85 atoms): 36 to 58 s each on 16 vCPUs (AMD EPYC, AMD EPYC 9755, Intel Xeon).", "HSE06-D3(BJ) single point, with a search for lower electronic states, 2 runs (81 to 85 atoms): 266 to 276 s each on 16 vCPUs (AMD EPYC).", "ωB97M-V single point, with a search for lower electronic states, 2 runs (81 to 85 atoms): 866 to 1,709 s each on 16 vCPUs (AMD EPYC, AMD EPYC 9R45).", "r²SCAN+rVV10 force constants by finite differences in the DFT code, 7 runs (81 to 85 atoms): 486 to 1,272 s each on 16 vCPUs (AMD EPYC 9755, AMD EPYC 9R45, Intel Xeon, Intel Xeon 6975P-C).", "r²SCAN+rVV10 force constants by finite differences in the DFT code (4 atoms): 80 s on 8 vCPUs (AMD EPYC).", "HSE06-D3(BJ) single point, with a search for lower electronic states (85 atoms): 19 s on one H100.", "ωB97M-V single point, with a search for lower electronic states (85 atoms): 39 s on one H100.", "rev-vdW-DF2 single points on 3 structures in the DFT code, with a search for lower electronic states (85 atoms): 257 s on 16 vCPUs (AMD EPYC 9755).", "RPBE single points on 3 structures in the DFT code, with a search for lower electronic states (85 atoms): 252 s on 16 vCPUs (AMD EPYC 9755).", "HSE06-D3(BJ) single points on 3 structures in the DFT code, with a search for lower electronic states (85 atoms): 49 s on one H100.", "ωB97M-V single points on 3 structures in the DFT code, with a search for lower electronic states (85 atoms): 132 s on one H100.", "single points of a molecule or a capped cluster in HSE06-D3(BJ), ωB97M-V, r²SCAN+rVV10, in a triple-zeta basis, in the DFT code, 5 runs (4 to 28 atoms): 7 to 122 s each on 8 vCPUs (AMD EPYC, AMD EPYC 9755, Intel Xeon).", "CCSD(T) of a molecule or a capped cluster in a triple-zeta basis, with MP2 in a quadruple-zeta one, in the DFT code, 4 runs (24 to 28 atoms): 149 to 626 s each on 32 vCPUs (AMD EPYC, AMD EPYC 9755, Intel Xeon).", "CCSD(T) of a molecule or a capped cluster in a triple-zeta basis, with MP2 in a quadruple-zeta one, in the DFT code (4 atoms): 7 s on 8 vCPUs (AMD EPYC).", "search for open lines to the bond with the learned potential PET-MAD and D3(BJ) (85 atoms): 451 s on 16 vCPUs (Intel Xeon).", "search for an intact product with the learned potential PET-MAD and D3(BJ) (85 atoms): 485 s on 16 vCPUs (AMD EPYC)."]}